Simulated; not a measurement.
{"formula": "V2Rh3Ir3", "space_group": "Pmmm", "property": "optical response and colour of a metal", "method": {"name": "r²SCAN", "program": "dft", "known_error": "In our tests on 21 metals, its reflectance near 633 nm missed the measured one by 4 percentage points in the median, but by 19 to 28 in copper, TiN and AuAl₂, and in an earlier test by 38 in VN."}, "notes": ["The spectrum is that of independent particles, without local fields or spin–orbit coupling. The free electrons' damping isn't calculated, but taken as 0.1 eV. The transitions between bands are smeared by 0.1 eV, and their lifetimes, which would smooth peaks and dips, are left out.", "A reflectance is a flat surface's at normal incidence, and the colour is that of its mirror reflection in daylight. They and ε are means over polarisations. The film is free-standing and has that mean ε, and the sunlight is AM1.5G. The sphere is far smaller than the wavelength, and a value for a range is a mean over photon energy.", "The lowest plasmon is taken as the first energy at which ε₁ rises through zero with an ε₂ under 2, or under 5 if that zero is sharp."], "structure": {"cell": {"a": 3.773, "b": 3.79, "c": 7.622}, "sites": [["V", "2q", 0, 0, 0.2501], ["Rh", "1b", 0.5, 0, 0], ["Rh", "1e", 0, 0.5, 0], ["Rh", "1g", 0, 0.5, 0.5], ["Ir", "1d", 0.5, 0, 0.5], ["Ir", "2t", 0.5, 0.5, 0.2499]], "relaxed_in": "r²SCAN", "starting_structure": "a calculated one from the Alexandria database"}, "values": {"unscreened_plasma_energy_of_free_electrons_eV": 5.43, "least_unscreened_plasma_energy_over_polarisations_eV": 5.36, "polarisation_of_plasmon_and_onset": "none, as they are those of the mean ε", "lowest_plasmon_eV": null, "interband_onset_eV": null, "reflectance_percent": {"450 nm": 76, "550 nm": 73, "633 nm": 70, "650 nm": 69}, "permittivity_at_633_nm": {"ε1": -1.6, "ε2": 59}, "interband_ε2": {"0.5 eV": 41, "0.75 eV": 61, "1 eV": 76, "1.25 eV": 71, "1.5 eV": 67, "2 eV": 59, "3 eV": 23, "5 eV": 7.7}, "plasmonic_quality_−ε1/ε2_at_633_nm": 0.03, "colour_CIELAB": {"L*": 88, "a*": -1, "b*": -2, "C*": 3}, "sunlight_absorbed_by_an_opaque_piece_percent": 29, "daylight_through_a_10_nm_film_percent": 5, "width_of_hyperbolic_range_eV": 0.0, "absorption_of_a_small_sphere_in_water_um2_per_um3": {"400 to 700 nm": 5.5, "700 to 1350 nm": 2.0}, "mean_interband_ε2_from_800_to_2500_nm": 66}, "ground_state": {"method": "r²SCAN", "program": "dft", "energy_above_hull_meV_per_atom": 8, "magnetic_order": "none"}, "notes_on_the_results": {"notes": ["The free electrons' plasma energy is 5.43 eV (5.4 along a, 5.5 along b and 5.4 along c). The mean ε₁ first rises through zero at 0.58 eV, but with an ε₂ of 62 that is too damped to count as a plasmon. The mean ε has no plasmon up to 24 eV.", "Up to 8 eV, the mean ε₂ of the transitions between bands has a local peak of 83 at 1.1 eV. It is already over 1 at 0.3 eV, the lowest energy that is looked at, so no onset is given.", "At 633 nm, by axis, ε is −4.2 + 60i along a, −1.1 + 57i along b and 0.40 + 60i along c.", "The absorption of a small sphere of it in water has no strong, clear peak between 0.5 and 5 eV, but rises to 46 μm² per μm³ by 5 eV. The sphere's plasmon needs ε₁ near −3.5 and a small ε₂.", "From 1.51 eV to 1.97 eV, ε₁ is negative for one polarisation and positive for another, and that is the widest of several such stretches. But to count as hyperbolic it has to be larger in size than ε₂ in both, and no such range is 0.05 eV wide. Within that stretch it comes nearest at 1.68 eV, where ε is −5.4 + 62i along a, −2.7 + 63i along b and 7.5 + 66i along c."]}, "run_times": {"this_property": ["r²SCAN single point with independent-particle optics (8 atoms, 512 k-points, 141 bands, k·p interpolation between the k-points): 4.1 min on 4 vCPUs (Intel Xeon)."]}}